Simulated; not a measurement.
{"formula": "LaB2O4F", "space_group": "Pbca", "property": "Raman spectrum", "method": {"name": "harmonic modes at Γ, from force constants, Born charges and Raman tensors by perturbation theory in r²SCAN, with Placzek's formula for a powder's areas at 532 nm and 300 K, off resonance", "program": "The DFT code, with our own scripts for the modes, their symmetries and their areas", "known_error": "In our tests on 40 insulators, half of 110 measured Raman lines were met within 1.4%, and nine in ten within 7%; the line of largest area was the one that is measured strongest in 8 of 10 crystals (whose spectra we took from memory), and no efficiency was set against a measured one."}, "notes": ["Strongest means of largest area. Widths aren't calculated, and a narrow line may stand taller.", "Only a few kinds of bond are examined in naming a mode's motion, so it may also stretch others.", "The remaining notes are on the crystal's structure and ground state.", "The gap in r²SCAN is typically 20 to 30% too narrow, by our tests."], "caution": "Some of these results are doubtful; see the notes after them.", "structure": {"cell": {"a": 7.324, "b": 8.245, "c": 12.676}, "sites": [["La", "8c", 0.2479, 0.1134, 0.0234], ["B", "8c", 0.1543, 0.66, 0.3274], ["B", "8c", 0.2392, 0.5899, 0.7286], ["O", "8c", 0.0732, 0.6032, 0.4139], ["O", "8c", 0.1907, 0.6729, 0.8202], ["O", "8c", 0.2063, 0.5702, 0.2407], ["O", "8c", 0.2281, 0.6435, 0.6305], ["F", "8c", 0.0689, 0.1342, 0.4505]], "relaxed_in": "r²SCAN", "starting_structure": "a calculated one from the Materials Project"}, "values": {"lines_allowed_by_symmetry": 96, "strongest_line_cm-1": 398, "strongest_line_percent_of_area": 10, "strongest_line_efficiency_1e-9_per_cm_per_sr": 16, "total_efficiency_1e-9_per_cm_per_sr": 160, "lines": [{"frequency_cm-1": 64, "symmetry": "Ag", "area_percent_of_strongest": 59, "kinetic_energy_and_motion": "La 70%, O 20%"}, {"frequency_cm-1": 74, "symmetry": "B3g", "area_percent_of_strongest": 27, "kinetic_energy_and_motion": "La 75%, O 19%"}, {"frequency_cm-1": 83, "symmetry": "Ag", "area_percent_of_strongest": 2, "kinetic_energy_and_motion": "La 72%, O 21%"}, {"frequency_cm-1": 90, "symmetry": "B2g", "area_percent_of_strongest": 16, "kinetic_energy_and_motion": "O 68%"}, {"frequency_cm-1": 91, "symmetry": "B1g", "area_percent_of_strongest": "<1", "kinetic_energy_and_motion": "O 58%, B 21%, La 15%"}, {"frequency_cm-1": 91, "symmetry": "B3g", "area_percent_of_strongest": 14, "kinetic_energy_and_motion": "O 76%, B 17%"}, {"frequency_cm-1": 92, "symmetry": "Ag", "area_percent_of_strongest": 22, "kinetic_energy_and_motion": "O 53%, La 27%"}, {"frequency_cm-1": 103, "symmetry": "B1g", "area_percent_of_strongest": 13, "kinetic_energy_and_motion": "La 66%, O 25%"}, {"frequency_cm-1": 108, "symmetry": "B3g", "area_percent_of_strongest": "<1", "kinetic_energy_and_motion": "La 46%, F 26%, O 25%"}, {"frequency_cm-1": 110, "symmetry": "B2g", "area_percent_of_strongest": "<1", "kinetic_energy_and_motion": "La 62%, O 27%"}, {"frequency_cm-1": 113, "symmetry": "B1g", "area_percent_of_strongest": 6, "kinetic_energy_and_motion": "O 51%, La 39%"}, {"frequency_cm-1": 118, "symmetry": "B2g", "area_percent_of_strongest": 3, "kinetic_energy_and_motion": "La 43%, O 43%"}, {"frequency_cm-1": 128, "symmetry": "Ag", "area_percent_of_strongest": 11, "kinetic_energy_and_motion": "La 49%, O 36%"}, {"frequency_cm-1": 137, "symmetry": "B3g", "area_percent_of_strongest": "<1", "kinetic_energy_and_motion": "O 54%, La 34%"}, {"frequency_cm-1": 138, "symmetry": "B3g", "area_percent_of_strongest": 2, "kinetic_energy_and_motion": "La 88%"}, {"frequency_cm-1": 144, "symmetry": "Ag", "area_percent_of_strongest": 10, "kinetic_energy_and_motion": "O 70%, F 21%"}, {"frequency_cm-1": 147, "symmetry": "B2g", "area_percent_of_strongest": 7, "kinetic_energy_and_motion": "La 73%, O 19%"}, {"frequency_cm-1": 155, "symmetry": "Ag", "area_percent_of_strongest": "<1", "kinetic_energy_and_motion": "O 59%, La 19%, B 16%"}, {"frequency_cm-1": 159, "symmetry": "B1g", "area_percent_of_strongest": 1, "kinetic_energy_and_motion": "O 68%, La 23%"}, {"frequency_cm-1": 161, "symmetry": "B1g", "area_percent_of_strongest": 14, "kinetic_energy_and_motion": "La 65%, O 18%, F 16%"}, {"frequency_cm-1": 162, "symmetry": "B2g", "area_percent_of_strongest": 10, "kinetic_energy_and_motion": "O 83%"}, {"frequency_cm-1": 167, "symmetry": "B3g", "area_percent_of_strongest": 4, "kinetic_energy_and_motion": "O 63%, F 16%"}, {"frequency_cm-1": 173, "symmetry": "B1g", "area_percent_of_strongest": 3, "kinetic_energy_and_motion": "O 60%, La 34%"}, {"frequency_cm-1": 177, "symmetry": "B3g", "area_percent_of_strongest": 13, "kinetic_energy_and_motion": "O 52%, La 24%"}, {"frequency_cm-1": 185, "symmetry": "Ag", "area_percent_of_strongest": 8, "kinetic_energy_and_motion": "F 59%, O 33%"}, {"frequency_cm-1": 190, "symmetry": "Ag", "area_percent_of_strongest": 8, "kinetic_energy_and_motion": "O 54%, La 26%"}, {"frequency_cm-1": 192, "symmetry": "B2g", "area_percent_of_strongest": 25, "kinetic_energy_and_motion": "F 66%, La 28%"}, {"frequency_cm-1": 196, "symmetry": "Ag", "area_percent_of_strongest": 47, "kinetic_energy_and_motion": "O 50%, La 23%, F 20%"}, {"frequency_cm-1": 198, "symmetry": "B3g", "area_percent_of_strongest": 3, "kinetic_energy_and_motion": "O 45%, F 35%"}, {"frequency_cm-1": 200, "symmetry": "B1g", "area_percent_of_strongest": "<1", "kinetic_energy_and_motion": "F 67%, O 17%"}, {"frequency_cm-1": 201, "symmetry": "B2g", "area_percent_of_strongest": 6, "kinetic_energy_and_motion": "La 48%, O 41%"}, {"frequency_cm-1": 219, "symmetry": "B2g", "area_percent_of_strongest": 3, "kinetic_energy_and_motion": "O 63%, F 18%"}, {"frequency_cm-1": 227, "symmetry": "B3g", "area_percent_of_strongest": 3, "kinetic_energy_and_motion": "O 59%, F 26%"}, {"frequency_cm-1": 229, "symmetry": "B1g", "area_percent_of_strongest": 4, "kinetic_energy_and_motion": "O 51%, La 27%, F 18%"}, {"frequency_cm-1": 242, "symmetry": "B2g", "area_percent_of_strongest": 11, "kinetic_energy_and_motion": "F 63%, O 30%"}, {"frequency_cm-1": 247, "symmetry": "Ag", "area_percent_of_strongest": 5, "kinetic_energy_and_motion": "O 53%, F 38%"}, {"frequency_cm-1": 249, "symmetry": "B1g", "area_percent_of_strongest": 45, "kinetic_energy_and_motion": "F 54%, O 38%"}, {"frequency_cm-1": 254, "symmetry": "B3g", "area_percent_of_strongest": 17, "kinetic_energy_and_motion": "F 47%, O 46%"}, {"frequency_cm-1": 260, "symmetry": "B3g", "area_percent_of_strongest": 10, "kinetic_energy_and_motion": "O 46%, F 42%"}, {"frequency_cm-1": 262, "symmetry": "B2g", "area_percent_of_strongest": 24, "kinetic_energy_and_motion": "O 77%"}, {"frequency_cm-1": 270, "symmetry": "B1g", "area_percent_of_strongest": 8, "kinetic_energy_and_motion": "F 47%, O 45%"}, {"frequency_cm-1": 271, "symmetry": "Ag", "area_percent_of_strongest": 14, "kinetic_energy_and_motion": "F 62%, O 36%"}, {"frequency_cm-1": 285, "symmetry": "B1g", "area_percent_of_strongest": "<1", "kinetic_energy_and_motion": "O 71%"}, {"frequency_cm-1": 290, "symmetry": "B2g", "area_percent_of_strongest": 4, "kinetic_energy_and_motion": "O 54%, F 35%"}, {"frequency_cm-1": 320, "symmetry": "B3g", "area_percent_of_strongest": "<1", "kinetic_energy_and_motion": "O 53%, F 37%"}, {"frequency_cm-1": 341, "symmetry": "Ag", "area_percent_of_strongest": 21, "kinetic_energy_and_motion": "O 63%, F 28%"}, {"frequency_cm-1": 345, "symmetry": "B2g", "area_percent_of_strongest": 10, "kinetic_energy_and_motion": "F 65%, O 28%"}, {"frequency_cm-1": 353, "symmetry": "B1g", "area_percent_of_strongest": 5, "kinetic_energy_and_motion": "F 59%, O 34%"}, {"frequency_cm-1": 356, "symmetry": "Ag", "area_percent_of_strongest": 95, "kinetic_energy_and_motion": "O 55%, F 40%"}, {"frequency_cm-1": 363, "symmetry": "B3g", "area_percent_of_strongest": 17, "kinetic_energy_and_motion": "O 62%, F 34%"}, {"frequency_cm-1": 398, "symmetry": "B3g", "area_percent_of_strongest": 100, "kinetic_energy_and_motion": "O 91%"}, {"frequency_cm-1": 402, "symmetry": "Ag", "area_percent_of_strongest": 4, "kinetic_energy_and_motion": "O 95%"}, {"frequency_cm-1": 440, "symmetry": "B2g", "area_percent_of_strongest": "<1", "kinetic_energy_and_motion": "O 77%, B 21%"}, {"frequency_cm-1": 448, "symmetry": "B1g", "area_percent_of_strongest": "<1", "kinetic_energy_and_motion": "O 76%, B 18%"}, {"frequency_cm-1": 490, "symmetry": "B1g", "area_percent_of_strongest": "<1", "kinetic_energy_and_motion": "O 75%, B 24%"}, {"frequency_cm-1": 498, "symmetry": "B2g", "area_percent_of_strongest": "<1", "kinetic_energy_and_motion": "O 75%, B 21%"}, {"frequency_cm-1": 523, "symmetry": "B2g", "area_percent_of_strongest": 2, "kinetic_energy_and_motion": "O 80%, B 19%"}, {"frequency_cm-1": 533, "symmetry": "B1g", "area_percent_of_strongest": "<1", "kinetic_energy_and_motion": "O 87%"}, {"frequency_cm-1": 560, "symmetry": "B2g", "area_percent_of_strongest": "<1", "kinetic_energy_and_motion": "O 84%, B 16%"}, {"frequency_cm-1": 565, "symmetry": "B1g", "area_percent_of_strongest": "<1", "kinetic_energy_and_motion": "O 82%, B 18%"}, {"frequency_cm-1": 641, "symmetry": "Ag", "area_percent_of_strongest": 14, "kinetic_energy_and_motion": "O 54%, B 46%"}, {"frequency_cm-1": 645, "symmetry": "B3g", "area_percent_of_strongest": 8, "kinetic_energy_and_motion": "O 64%, B 36%"}, {"frequency_cm-1": 645, "symmetry": "Ag", "area_percent_of_strongest": 5, "kinetic_energy_and_motion": "B 58%, O 42%"}, {"frequency_cm-1": 664, "symmetry": "B3g", "area_percent_of_strongest": 1, "kinetic_energy_and_motion": "O 55%, B 45%"}, {"frequency_cm-1": 667, "symmetry": "B2g", "area_percent_of_strongest": "<1", "kinetic_energy_and_motion": "B 80%, O 19%"}, {"frequency_cm-1": 670, "symmetry": "B1g", "area_percent_of_strongest": "<1", "kinetic_energy_and_motion": "B 76%, O 24%"}, {"frequency_cm-1": 670, "symmetry": "Ag", "area_percent_of_strongest": 14, "kinetic_energy_and_motion": "B 54%, O 46%"}, {"frequency_cm-1": 679, "symmetry": "B1g", "area_percent_of_strongest": "<1", "kinetic_energy_and_motion": "B 75%, O 24%"}, {"frequency_cm-1": 683, "symmetry": "B3g", "area_percent_of_strongest": 3, "kinetic_energy_and_motion": "B 62%, O 37%"}, {"frequency_cm-1": 714, "symmetry": "Ag", "area_percent_of_strongest": 25, "kinetic_energy_and_motion": "O 65%, B 35%"}, {"frequency_cm-1": 724, "symmetry": "B2g", "area_percent_of_strongest": 3, "kinetic_energy_and_motion": "B 70%, O 30%"}, {"frequency_cm-1": 727, "symmetry": "B3g", "area_percent_of_strongest": 2, "kinetic_energy_and_motion": "O 54%, B 46%"}, {"frequency_cm-1": 746, "symmetry": "B3g", "area_percent_of_strongest": 1, "kinetic_energy_and_motion": "O 79%, B 21%"}, {"frequency_cm-1": 751, "symmetry": "Ag", "area_percent_of_strongest": 29, "kinetic_energy_and_motion": "O 79%, B 21%"}, {"frequency_cm-1": 903, "symmetry": "B2g", "area_percent_of_strongest": "<1", "kinetic_energy_and_motion": "O 81%, B 19%"}, {"frequency_cm-1": 904, "symmetry": "B1g", "area_percent_of_strongest": "<1", "kinetic_energy_and_motion": "O 81%, B 19%"}, {"frequency_cm-1": 924, "symmetry": "B1g", "area_percent_of_strongest": "<1", "kinetic_energy_and_motion": "O 78%, B 22%"}, {"frequency_cm-1": 930, "symmetry": "B2g", "area_percent_of_strongest": "<1", "kinetic_energy_and_motion": "O 77%, B 23%"}, {"frequency_cm-1": 1082, "symmetry": "Ag", "area_percent_of_strongest": 4, "kinetic_energy_and_motion": "O 93%; stretches B–O"}, {"frequency_cm-1": 1083, "symmetry": "B3g", "area_percent_of_strongest": 1, "kinetic_energy_and_motion": "O 93%; stretches B–O"}, {"frequency_cm-1": 1193, "symmetry": "Ag", "area_percent_of_strongest": 7, "kinetic_energy_and_motion": "B 54%, O 46%; stretches B–O"}, {"frequency_cm-1": 1194, "symmetry": "B3g", "area_percent_of_strongest": "<1", "kinetic_energy_and_motion": "B 52%, O 48%; stretches B–O"}, {"frequency_cm-1": 1220, "symmetry": "Ag", "area_percent_of_strongest": "<1", "kinetic_energy_and_motion": "B 82%, O 18%; stretches B–O"}, {"frequency_cm-1": 1225, "symmetry": "B3g", "area_percent_of_strongest": "<1", "kinetic_energy_and_motion": "B 83%, O 17%; stretches B–O"}, {"frequency_cm-1": 1247, "symmetry": "B2g", "area_percent_of_strongest": "<1", "kinetic_energy_and_motion": "B 59%, O 41%; stretches B–O"}, {"frequency_cm-1": 1287, "symmetry": "B1g", "area_percent_of_strongest": "<1", "kinetic_energy_and_motion": "B 61%, O 38%; stretches B–O"}, {"frequency_cm-1": 1324, "symmetry": "B2g", "area_percent_of_strongest": "<1", "kinetic_energy_and_motion": "B 54%, O 46%; stretches B–O"}, {"frequency_cm-1": 1333, "symmetry": "B1g", "area_percent_of_strongest": "<1", "kinetic_energy_and_motion": "B 55%, O 45%; stretches B–O"}, {"frequency_cm-1": 1388, "symmetry": "Ag", "area_percent_of_strongest": 48, "kinetic_energy_and_motion": "B 71%, O 29%; stretches B–O"}, {"frequency_cm-1": 1422, "symmetry": "B1g", "area_percent_of_strongest": 1, "kinetic_energy_and_motion": "B 73%, O 27%; stretches B–O"}, {"frequency_cm-1": 1435, "symmetry": "B2g", "area_percent_of_strongest": "<1", "kinetic_energy_and_motion": "B 74%, O 26%; stretches B–O"}, {"frequency_cm-1": 1445, "symmetry": "B3g", "area_percent_of_strongest": "<1", "kinetic_energy_and_motion": "B 71%, O 29%; stretches B–O"}, {"frequency_cm-1": 1448, "symmetry": "B2g", "area_percent_of_strongest": 2, "kinetic_energy_and_motion": "B 73%, O 27%; stretches B–O"}, {"frequency_cm-1": 1454, "symmetry": "B1g", "area_percent_of_strongest": "<1", "kinetic_energy_and_motion": "B 73%, O 27%; stretches B–O"}, {"frequency_cm-1": 1476, "symmetry": "Ag", "area_percent_of_strongest": 78, "kinetic_energy_and_motion": "B 70%, O 30%; stretches B–O"}, {"frequency_cm-1": 1583, "symmetry": "B3g", "area_percent_of_strongest": 27, "kinetic_energy_and_motion": "B 69%, O 31%; stretches B–O"}], "optical_modes_by_where_symmetry_allows_them": {"Raman": "24Ag + 24B1g + 24B2g + 24B3g", "infrared": "23B1u + 23B2u + 23B3u", "neither Raman nor infrared": "24Au"}, "mean_electronic_permittivity": 2.95}, "ground_state": {"method": "r²SCAN", "program": "dft", "energy_above_hull_meV_per_atom": 17, "magnetic_order": "none"}, "notes_on_the_results": {"notes": ["The line at 356 cm⁻¹ is 95% as strong as the strongest, so a small error could make them change places.", "In the vibration at 398 cm⁻¹, with the largest move of an atom taken as 0.1 Å, the first-order changes of length include −0.02 to +0.02 Å for La–F (2.38 to 2.63 Å long, and changing most at 2.38) and −0.10 to +0.10 Å for La–O (2.43 to 2.80 Å long, and changing most at 2.52).", "For the three strongest lines, the sites with at least 15% of the kinetic energy are: O4 (64%) and O1 (19%) in the B3g line at 398 cm⁻¹; F (40%) and O1 (38%) in the Ag line at 356 cm⁻¹; B2 (38%), B1 (32%) and O4 (17%) in the Ag line at 1476 cm⁻¹. An element's sites are numbered in the structure's order.", "A separate calculation of its harmonic spectrum, by frozen waves, found no imaginary mode at its own wavevectors."]}, "run_times": {"this_property": ["r²SCAN DFPT Γ-point phonons, permittivity and Born charges with their ground state (64 atoms, 18 k-points, further k-points of its own for the field's response): 4.5 min on 16 vCPUs (AMD EPYC).", "r²SCAN DFPT Raman tensors and χ⁽²⁾ with their ground state (64 atoms, 4 k-points, 12-point k-mesh for the density and further k-points of its own for the field's response): 5.1 min on 16 vCPUs (Intel Xeon).", "Together these used 2.5 vCPU-hours."]}}